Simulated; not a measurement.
{"formula": "Sr4Mg3Ag", "space_group": "P4/mmm", "property": "electric field gradients and quadrupole couplings", "method": {"name": "r²SCAN", "program": "dft", "known_error": "In our tests on 74 crystals, 83 quadrupole couplings of various elements lay typically 10% from the measured ones, and within 25% four times in five, though small ones can be far off."}, "notes": ["The gradients are for atoms at rest. Vzz is the tensor's principal value of largest size. A coupling is the size of eQVzz/h, for the isotope's tabulated quadrupole moment Q (Stone, IAEA, INDC(NDS)-0833, 2021). A site's number counts its element's sites in the structure's order."], "caution": "Some of these results are doubtful; see the notes after them.", "structure": {"cell": {"a": 4.068, "c": 16.862}, "sites": [["Sr", "2g", 0, 0, 0.1295], ["Sr", "2g", 0, 0, 0.3889], ["Mg", "1c", 0.5, 0.5, 0], ["Mg", "2h", 0.5, 0.5, 0.2575], ["Ag", "1d", 0.5, 0.5, 0.5]], "relaxed_in": "r²SCAN", "starting_structure": "a calculated one from the Alexandria database"}, "values": {"sites": {"Sr1": {"Vzz_1e21_V_per_m2": -0.64, "asymmetry": 0.0, "isotope": "87Sr", "quadrupole_coupling_size_MHz": 4.73, "highest_NQR_line_MHz": 0.788}, "Sr2": {"Vzz_1e21_V_per_m2": 0.51, "asymmetry": 0.0, "isotope": "87Sr", "quadrupole_coupling_size_MHz": 3.76, "highest_NQR_line_MHz": 0.626}, "Mg1": {"Vzz_1e21_V_per_m2": -0.18, "asymmetry": 0.0, "Vzz_axis": "along c", "isotope": "25Mg", "quadrupole_coupling_size_MHz": 0.873, "highest_NQR_line_MHz": 0.262}, "Mg2": {"Vzz_1e21_V_per_m2": 0.13, "asymmetry": 0.0, "Vzz_axis": "along c", "isotope": "25Mg", "quadrupole_coupling_size_MHz": 0.62, "highest_NQR_line_MHz": 0.186}, "Ag": {"Vzz_1e21_V_per_m2": -2.03, "asymmetry": 0.0}}}, "ground_state": {"method": "r²SCAN", "program": "dft", "energy_above_hull_meV_per_atom": 56, "magnetic_order": "none"}, "notes_on_the_results": {"notes": ["At Sr1, Sr2 and Ag, a coarser mesh of k-points may change the gradient by up to a quarter, or by 0.04 × 10²¹ V/m² where it is small."]}, "run_times": {"this_property": ["r²SCAN single point with electric field gradients (8 atoms, 1,452 k-points): 11 s on 16 vCPUs (AMD EPYC).", "r²SCAN single point with electric field gradients (8 atoms, 676 k-points): 25 s on 4 vCPUs (AMD EPYC).", "Together these used 4.6 vCPU-minutes."]}}